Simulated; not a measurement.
{"formula": "Ca4Sb2Te", "space_group": "I-42d", "property": "orbital make-up of the electronic states", "method": {"name": "r²SCAN+rVV10, with Löwdin's projections of the states", "program": "our DFT code", "known_error": "In our tests on 61 crystals, our DFT code and VASP agreed within 0.05 eV on a centre and 1 point on a share nine times in ten, but another choice of orbitals often changes a share by 10 to 60% of itself, and typically moves a centre by 0.1 eV, or by 0.3 for an early metal's d and 0.7 for a metal's p."}, "notes": ["Our DFT code projects the states on free atoms' orbitals, made orthogonal by Löwdin's method, and our own script averages over energy, so counts and shares are approximate.", "A shell's centre is the mean energy of the middle 80% of its filled states, over all its element's atoms, and its marks are the means around their 10% and 90% points. Its count includes its share of the bonds, so a formally empty shell has one too.", "Energies are from the valence-band top, and states are counted down to −17 eV. A shell may have gaps between its marks, so its centre is a mean and needn't be a level. Weight in a distant band can pull a mark far out, and the centre too.", "The shares of the highest filled and the lowest empty state are means over any states that are degenerate with them. Those within 0.3 eV can differ, since a flatter band nearby can outweigh that state.", "The rest of the states lies in shells that aren't named, such as most elements' outer s, or in no orbital, as between the atoms. Most metals' empty p shells aren't projected on, so their neighbours' counts and shares take in part of that weight.", "The empty d shell of Ca is projected on for the shares, and not for the counts.", "The d shell of Ca is wide enough to take in part of the neighbours' states, so its weight in the filled states can be too high.", "These states are calculated without spin–orbit coupling, which would split Sb 5p and Te 5p.", "The remaining notes are on the crystal's structure and ground state.", "The gap in r²SCAN+rVV10 is typically 20 to 30% too narrow, by our tests.", "With spin–orbit coupling a gap in r²SCAN+rVV10 is usually too narrow, so it needn't be nearer the real one than the gap without."], "structure": {"cell": {"a": 9.439, "c": 9.434}, "sites": [["Ca", "16e", 0.0753, 0.1745, 0.3075], ["Sb", "8d", 0.3686, 0.25, 0.125], ["Te", "4a", 0, 0, 0]], "relaxed_in": "r²SCAN+rVV10", "starting_structure": "a calculated one from the Alexandria database"}, "values": {"filled_shells": {"Sb 5s": {"electrons_per_atom": 1.8, "centre_eV": -8.43, "lower_mark_eV": -8.8, "upper_mark_eV": -7.5}, "Sb 5p": {"electrons_per_atom": 5.0, "centre_eV": -1.45, "lower_mark_eV": -2.9, "upper_mark_eV": -0.6}, "Te 5s": {"electrons_per_atom": 1.9, "centre_eV": -11.28, "lower_mark_eV": -11.4, "upper_mark_eV": -10.6}, "Te 5p": {"electrons_per_atom": 5.3, "centre_eV": -2.93, "lower_mark_eV": -3.7, "upper_mark_eV": -1.3}}, "shares_within_0.3_eV_of_the_valence_band_top_percent": {"Sb 5p": 68, "Ca 3d": 18, "Te 5p": 10, "the rest": 3}, "shares_within_0.3_eV_of_the_conduction_band_bottom_percent": {"Ca 3d": 79, "Sb 5p": 2, "Te 5p": 1, "the rest": 17}, "shares_of_the_highest_filled_state_percent": {"Sb 5p": 72, "Te 5p": 14, "Ca 3d": 11, "the rest": 2}, "shares_of_the_lowest_empty_state_percent": {"Ca 3d": 79, "Sb 5p": 1, "Te 5p": 1, "the rest": 19}}, "ground_state": {"method": "r²SCAN+rVV10", "program": "our DFT code", "energy_above_hull_meV_per_atom": 0, "magnetic_order": "none"}, "run_times": {"this_property": ["Our DFT code, r²SCAN+rVV10 single point with density of states, 2 runs (14 atoms, 4×4×4 k-mesh, 9×9×9 k-mesh for the density of states): 58 s each on 16 vCPUs (AMD EPYC).", "Of these, the runs added for the analysis of the shells (methods run: r²SCAN+rVV10) used 15 vCPU-minutes.", "Of these, the runs added for the analysis of the band edges (methods run: r²SCAN+rVV10) used 15 vCPU-minutes.", "A calculation may also rest on runs that weren't added for it."]}}